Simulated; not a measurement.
{"formula": "FeTe2O5", "space_group": "Pna2_1", "property": "effective masses", "method": {"name": "r²SCAN+U without spin–orbit coupling or phonons, as the bare bands' conductivity masses, averaged over each edge's carriers at 300 K", "program": "The DFT code and BoltzTraP2 26.3.1"}, "notes": ["A carrier's mass is the harmonic mean over directions.", "The distance to the next band is the least at one k-point, among the states within 0.1 eV of the edge.", "Spin–orbit coupling on its heavy atoms can change the masses markedly.", "The moments are held in their order, which a real crystal may have lost at 300 K. Another order, even of nearly the same energy, can halve or double a heavy mass.", "Values are capped at 50 mₑ. A heavier mass is only rough, and the interpolation's noise can make it far too light.", "These masses can depend strongly on the U, and with the same U two codes differed by a quarter in one of our tests. Real carriers in such a crystal may hop as small polarons, which are left out.", "Coordinates of k are in the reciprocal axes of the conventional cell.", "The remaining notes are on the crystal's structure and ground state.", "In our tests on oxides, the gap in r²SCAN with a U missed measured ones by 0.5 eV on average, and was about as often too wide as too narrow.", "r²SCAN+U can choose the wrong magnetic order, or give one to a crystal that really has none.", "With a U, an order of the d orbitals can distort a crystal far more than it really does."], "caution": "Some of these results are doubtful; see the notes after them.", "values": {"electron_mass_mₑ": 1.3, "electron_masses_by_direction_mₑ": {"along a": 0.8, "along b": 1.3, "along c": 4.2}, "electron_density_of_states_mass_mₑ": 1.5, "effective_density_of_conduction_states_at_300_K_per_cm3": 4.8e+19, "conduction_bottom_at": "Γ", "distance_to_the_next_conduction_band_of_its_spin_eV": 0.26, "hole_mass_mₑ": 47, "hole_masses_by_direction_mₑ": {"along a": 19, "along b": "over 50", "along c": "over 50"}, "hole_density_of_states_mass_mₑ": 21, "effective_density_of_valence_states_at_300_K_per_cm3": 2.4e+21, "valence_top_at": "near k = (0.17, 0, 0.11)", "distance_to_the_next_valence_band_of_its_spin_eV": 0.0}, "structure": {"cell": {"a": 6.105, "b": 10.836, "c": 7.277}, "sites": [["Fe", "4a", 0.2485, 0.1936, 0], ["Te", "4a", 0.0116, 0.4059, 0.363], ["Te", "4a", 0.0143, 0.9046, 0.1297], ["O", "4a", 0.0533, 0.3199, 0.1428], ["O", "4a", 0.0536, 0.8181, 0.3475], ["O", "4a", 0.1792, 0.545, 0.3065], ["O", "4a", 0.1861, 0.0422, 0.1897], ["O", "4a", 0.2488, 0.815, 0.9935]], "relaxed_in": "r²SCAN+U (U = 2.5 eV on Fe)", "starting_structure": "a calculated one from the Alexandria database"}, "ground_state": {"method": "r²SCAN+U", "program": "dft", "energy_above_hull_meV_per_atom": 23, "magnetic_order": "antiferromagnetic"}, "notes_on_the_results": {"notes": ["The valence band comes within 0.02 eV of its top at Γ too.", "Holes, whose edge lies at a point near k = (0.17, 0, 0.11): 18.7 mₑ along a, 120 along b and 360 along c, with a harmonic mean of 46.6. Their band comes within 0.02 eV of that edge at Γ, where the gap counts as direct. Their density-of-states mass, with all bands and valleys, is 20.6 mₑ. At the edge's own wavevector, the next band of its spin lies 0.13 eV lower. Among the states within 0.1 eV of the edge, that vertical distance falls to zero.", "The remaining notes are on the crystal's structure and ground state.", "The crystal's relaxation began in space group Pbcn with 32 atoms in the primitive cell, and didn't keep that symmetry."], "on_the_method": {"known_error": "We have no test on magnets or on bands as narrow as its holes', whose masses depend strongly on the functional and the U, and whose real carriers often hop as small polarons."}}, "run_times": {"this_property": ["r²SCAN+U single point with band energies, 6 runs (32 atoms, 90 k-points, spin-polarised): from 53 s (bands at 1 k-point) to 9.7 min (bands at 320 k-points) on 16 vCPUs, summing to 29 min.", "BoltzTraP2, band interpolation and Boltzmann transport (32 atoms, 12 bands, 550 irreducible k-points): 5 s on 4 vCPUs (AMD EPYC).", "Together these used 7.6 vCPU-hours."]}}